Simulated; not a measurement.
{"formula": "CeThIr2P2", "space_group": "P-3m1", "property": "Mössbauer parameters", "of": {"nucleus": "193Ir"}, "method": {"name": "r²SCAN", "program": "dft", "known_error": "These runs use the DFT code's usual PAW data, as the ground state did."}, "notes": ["The hyperfine field rests on the calculated magnetic order, leaves out its orbital and dipolar parts, which can be as large, and isn't given as a value. It has hardly been tested at this nucleus, and may be several times off.", "Spin–orbit coupling is left out, which can move the gradients at and beside Ce, Th and Ir. In our tests it moved some heavy elements' by next to nothing, and Bi's in Bi₂Se₃ by over half.", "The gradients are those of the magnetic state, whose order, uneven filling of the orbitals or slight distortion can give a site a gradient or an asymmetry that the structure's symmetry forbids.", "The remaining notes are on the crystal's structure and ground state.", "r²SCAN leaves the 4f electron of trivalent Ce at the Fermi level, which can make an insulator a metal. A partly filled 4f shell has several states in r²SCAN, and a calculation can end in one that is up to 0.1 eV per atom above the lowest."], "caution": "The crystal's structure or ground state is in some doubt; see the notes after the results.", "structure": {"cell": {"a": 4.121, "c": 8.026}, "sites": [["Ce", "1a", 0, 0, 0], ["Th", "1b", 0, 0, 0.5], ["Ir", "2d", "1/3", "2/3", 0.2627], ["P", "2d", "1/3", "2/3", 0.769]], "relaxed_in": "r²SCAN", "starting_structure": "a calculated one from the Alexandria database"}, "values": {"sites": {"Ir": {"isomer_shift_mm_per_s": 0.65, "quadrupole_splitting_mm_per_s": 6.65, "Vzz_1e21_V_per_m2": 43.1, "asymmetry": 0.03, "Vzz_axis": "along c", "contact_hyperfine_field_T": null}}}, "ground_state": {"method": "r²SCAN", "program": "dft", "energy_above_hull_meV_per_atom": 0, "magnetic_order": "antiferromagnetic"}, "notes_on_the_results": {"notes": ["The parameters are for atoms at rest. Velocities are for the γ ray of 73 keV. The splitting has the sign of eQVzz, for the ground level's tabulated quadrupole moment Q of +751 mb (Stone, IAEA, INDC(NDS)-0833, 2021).", "At Ir the calculation gives a contact hyperfine field of size 1.1 T.", "By Löwdin's projections in the DFT code, Ir's d orbitals hold 8.06 electrons, and dxy + dx²−y² − (dxz + dyz)/2 − dz² is −0.13, with z along the axis of Vzz. These counts move charge from anions to cations, so they compare only between sites with like neighbours, and to about 0.03 electron. A positive imbalance makes Vzz more positive, but uneven p orbitals, which aren't counted, often outweigh it.", "The isomer shift is against Ir metal, from the density at the nucleus by a straight line that is fitted to the measured shifts of 7 sites. So few sites make the known error itself unsure, and five of them are complex ions, which we calculated in salts of our own choice.", "The remaining notes are on the crystal's structure and ground state.", "DFT often gives a metal weak moments that the real one lacks, so this one's may not be real."]}, "run_times": {"this_property": ["r²SCAN single point with electric field gradients (12 atoms, 800 k-points, spin-polarised): 3.4 min on 16 vCPUs (Intel Xeon).", "r²SCAN single point with electric field gradients on a coarser k-mesh as a check (12 atoms, 405 k-points, spin-polarised): 55 s on 16 vCPUs (Intel Xeon).", "r²SCAN single point (12 atoms, 432 k-points, spin-polarised): 3.0 min on 16 vCPUs (Intel Xeon).", "Together these used 2.0 vCPU-hours."]}}